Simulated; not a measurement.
{"what": "Modifying a surface, as before an etch: 2 N replaced by 3 O, on bare GaN(10-10)", "coverage": "2 exchanges in the cell, which is 2.0 per nm², or 1/3 for each (1×1) cell of the unreconstructed face", "series": "The coverage changes, through 1, 2, 3, 4 and 6 in the cell.", "method": "Plane-wave PAW DFT in our DFT code, with a smooth cutoff centred on 570 eV, a Γ-centred 2×2 mesh, a dipole correction, and Gaussian smearing of 0.02 eV, extrapolated to zero. Slabs and gases were relaxed in r²SCAN+rVV10. RPBE, rev-vdW-DF2 and HSE06 are single points on the r²SCAN+rVV10 structures and lattice, and of those only rev-vdW-DF2 has dispersion. The cell keeps the untreated lattice, so a modified layer can be strained. Energies have no zero-point, thermal or spin–orbit terms, and none is a barrier. Each slab's energy had a search for lower electronic states, spin-polarised ones included (a lighter one in HSE06). Each gas is the lowest of a few shapes, in each functional's own lowest spin, which needn't be the measured ground state.", "starting_surface": "Ga₄₈N₄₈, over 98.6 Å². The slab was cut from the bulk crystal, with 4 bilayers and a bare, relaxed back. The lowest 2 are held.", "search": "Basin hopping with short anneals, on the learned potentials PET-MAD-XS and PET-MAD-S (1.6), which have no spin, tried 8,173 structures, with the added atoms on the surface, in its bonds and beneath it. The lowest structures on like materials were also tried here, first on a learned potential. The surface's own atoms could move, but none was added or lost beyond the exchange, which fixes only the net composition. A structure didn't count if a molecule had come off, if two like added atoms had bonded, if one lay among the held atoms, or if it stood over 6 Å above the starting top. DFT calculated 16 of them and relaxed 3, with PET-MAD-S choosing the optimiser's steps. The lowest in this cell needn't be the real surface's form, nor one that it can reach.", "known_errors": "This surface's values haven't been checked against measurements. On elemental metals, r²SCAN+rVV10 overbound 14 measured adatoms by a mean 12% of their bonds (0.41 eV), and RPBE erred by 5%. Against nine measured enthalpies of reactions among main-group gases, the bare electronic energies were off by a mean 2% (0.16 eV) in r²SCAN+rVV10, 8% in RPBE, 5% in rev-vdW-DF2 and 2% in HSE06. Against four of tungsten's fluorides, which also lack spin–orbit coupling, r²SCAN+rVV10 overbound by a mean 7% (0.9 eV). Removal energies haven't been checked against measurements, and aren't etch rates. They can jump by several eV between coverages, with how well the hole heals. Of about 1,600 whose remaining atoms another calculation also reached, a fifth were over 10% lower with the rest in its lowest known form. RPBE's removal energies can be far below the others'. In one test each on Si, TiN and HfO₂, relaxing the slabs in RPBE at its own volume raised them by 1, 5 and 19% (up to 0.65 eV), which closed under a fifth of that difference. A second search, twice as hard and from another seed, ended over 0.05 eV a cell above or below the first in 3 of 78 plain overlayers, and in 33 of 76 rebuilt layers. Those 33 differed by a median 3% of the mean reaction energy (0.04 eV), and four by over 10%. On the same structures and one k-point, VASP differed from our DFT code by a mean 0.7% in both 173 reaction energies (0.01 eV) and 100 removal energies (0.03 eV).", "lowest_structure_in_r²SCAN+rVV10": "The added atoms lie on the surface, and break none of its back bonds.", "reaction_energies_eV (negative is downhill)": [{"reaction": "2 N(surface) + 3 H₂O(g) → 3 O(surface) + 2 NH₃(g)", "mean_from_the_starting_surface": {"r²SCAN+rVV10": -3.26, "RPBE": -2.8, "rev-vdW-DF2": -3.01, "HSE06": -2.91}, "methods_on_its_sign": "they agree", "mean_from_1_to_2_in_the_cell": {"r²SCAN+rVV10": -3.36, "RPBE": -2.91, "rev-vdW-DF2": -3.1, "HSE06": -3.03}}, {"reaction": "2 N(surface) + 3/2 O₂(g) → 3 O(surface) + N₂(g)", "mean_from_the_starting_surface": {"r²SCAN+rVV10": -8.73, "RPBE": -8.28, "rev-vdW-DF2": -8.6, "HSE06": -8.54}, "methods_on_its_sign": "they agree"}], "the_modified_layer": {"about": "All in r²SCAN+rVV10, as means over each group. For the surface's own atoms, two numbers are the values before and after the modification. Bonds are judged by distance. A back bond joins two of the starting surface's atoms, other than H and terminal groups, and counts as broken once it's 25% longer or another atom has gone into it. ICOHP (more negative for a stronger covalent bond, and not a bond energy) and the bond order ICOBI come from our DFT code's own, still provisional projection, and compare only between bonds of the same elements. Bader's charges are left out where their basins are in doubt. Löwdin's depend on the projection, and show only trends.", "added_atoms": [{"atoms": "4 O, bonded to 3 Ga", "height_over_those_Å": 0.36, "Bader_charge_e": -1.33, "Löwdin_charge_e": -0.7, "O–Ga": {"length_Å": 1.896, "ICOHP_eV": -5.5, "ICOBI": 0.58}}, {"atoms": "2 O, bonded to 2 Ga", "height_over_those_Å": 1.28, "Bader_charge_e": -1.2, "Löwdin_charge_e": -0.73, "O–Ga": {"length_Å": 1.855, "ICOHP_eV": -6.64, "ICOBI": 0.8}}], "lowest_and_highest_added_atom_over_the_starting_top_Å": [-0.21, 1.37], "mean_distance_to_the_nearest_like_added_atom_Å": {"O": 2.95}, "the_surface's_atoms": [{"atoms": "4 Ga, bonded to 1 O of the added atoms", "rise_Å": -0.02, "Bader_charge_e": [1.68, 1.73], "change_of_Löwdin_charge_e": 0.06, "back_bonds_an_atom": {"before": 4.0, "kept": 3.0, "lost_in_the_exchange": 1.0}, "kept_back_bonds": {"to": "N", "length_Å": [1.952, 1.943], "ICOHP_eV": [-5.54, -5.77], "ICOBI": [0.639, 0.681]}}, {"atoms": "6 Ga, bonded to 2 O of the added atoms", "rise_Å": 0.16, "Bader_charge_e": [1.6, 1.78], "change_of_Löwdin_charge_e": 0.12, "back_bonds_an_atom": {"before": 3.3, "kept": 2.0, "lost_in_the_exchange": 1.3}, "kept_back_bonds": {"to": "N", "length_Å": [1.926, 1.96], "ICOHP_eV": [-5.74, -5.34], "ICOBI": [0.687, 0.635]}}], "broken_back_bonds_in_the_cell": 0}, "levels_eV": {"about": "The edges are the highest filled and lowest empty levels on the mesh, from the vacuum over the top face. The whole slab's are often states of its untreated back, so the upper half's take only levels with a third or more of their weight above about the starting slab's middle, and can jump by 1 eV or more as a level crosses that share. They are a thin slab's, which may be surface states, and aren't the bulk's ionisation energy or electron affinity.", "edges": {"r²SCAN+rVV10": {"before": {"whole_slab": [-5.87, -3.91], "upper_half": [-5.87, -3.91]}, "after": {"whole_slab": [-6.69, -4.85], "upper_half": [-6.69, -4.85]}}, "HSE06": {"before": {"whole_slab": [-6.27, -3.46], "upper_half": [-6.27, -3.46]}, "after": {"whole_slab": [-7.3, -4.48], "upper_half": [-7.3, -4.48]}}}, "rise_of_the_vacuum_level_over_the_held_atoms'_potential": {"r²SCAN+rVV10": 0.94, "RPBE": 0.93, "rev-vdW-DF2": 0.9, "HSE06": 1.03}}, "other_structures": {"others_that_r²SCAN+rVV10_relaxed_to_within_0.01_to_0.2_eV_a_cell": 0, "some_with_other_sites_or_bonds (which needn't be the next lowest)": [{"r²SCAN+rVV10_energy_above_this_one_eV_a_cell": 0.41, "added_atoms": "2 O bonded to 2 Ga; 2 O bonded to 3 Ga; 2 O bonded to 3 Ga, with at least one of those over 0.6 Å above it. Broken bonds of the surface's own: 0."}]}, "structure": {"about": "Relaxed in r²SCAN+rVV10, in Cartesian Å, and without its 48 deepest atoms.", "cell": [[10.845, 0.0, 0.0], [-4.937, 9.095, 0.0], [0.0, 0.0, 29.0]], "added": ["O -3.68 6.77 12.51", "O -1.20 2.22 12.51", "O -0.77 4.67 10.92", "O 7.35 3.19 10.92", "O 1.70 0.13 10.92", "O 4.88 7.74 10.92"], "others": ["Ga -2.52 7.47 11.23", "Ga 5.96 6.18 11.23", "Ga 8.43 1.63 11.23", "Ga -0.05 2.92 11.23", "N 4.50 1.70 11.13", "N 2.03 6.25 11.13", "Ga 5.37 0.10 10.96", "Ga 2.90 4.65 10.96", "N -0.69 7.74 10.42", "N 4.74 4.80 10.42", "N 7.20 0.25 10.42", "N 1.78 3.19 10.42", "Ga 5.57 3.03 10.31", "Ga 0.34 6.07 10.31", "Ga 3.10 7.57 10.31", "Ga 2.81 1.53 10.31", "Ga -2.47 4.55 10.13", "Ga 10.84 0.00 10.13", "N 7.48 6.20 10.01", "N 9.95 1.65 10.00", "Ga -0.95 8.33 8.45", "Ga 6.84 0.79 8.45", "Ga 4.37 5.34 8.45", "Ga 1.52 3.79 8.45", "N 5.89 2.49 8.43", "N 0.61 5.52 8.43", "N 3.08 0.97 8.43", "N 3.42 7.04 8.43", "N -2.15 3.97 8.31", "N -4.62 8.51 8.31", "Ga 7.14 6.82 8.28", "Ga -1.23 2.27 8.27", "N 0.78 8.55 7.56", "N 3.25 4.00 7.56", "Ga 4.19 2.28 7.52", "Ga 1.72 6.82 7.52", "Ga 6.96 3.79 7.48", "Ga -1.06 5.32 7.48", "Ga 4.49 8.34 7.48", "Ga 1.41 0.77 7.48", "N 6.02 5.48 7.45", "N -1.97 7.04 7.45", "N 0.50 2.49 7.45", "N 8.49 0.94 7.45"]}, "run_times": ["r²SCAN+rVV10 relaxation of the starting surface in our DFT code, with other functionals' single points (96 atoms): 776 s on 16 vCPUs (AMD EPYC).", "r²SCAN+rVV10 relaxations of a gas in our DFT code, with other functionals' single points, 4 runs (2 to 4 atoms): 56 to 800 s each on 8 vCPUs (AMD EPYC).", "relaxations with the treatment undone, on the learned potential PET-MAD-S (1.6): 113 s on 16 vCPUs (AMD EPYC).", "HSE06 single points in our DFT code, from r²SCAN+rVV10's states, 2 runs (96 to 98 atoms): 29 to 33 s each on one H100.", "basin hopping on the learned potentials PET-MAD-XS and PET-MAD-S (1.6), 2 runs (98 atoms): 1,053 to 1,240 s each on 16 vCPUs (Intel Xeon).", "r²SCAN+rVV10 relaxations of a coverage's candidates in our DFT code, with other functionals' single points (98 atoms): 3,763 s on 16 vCPUs (Intel Xeon).", "relaxations with a learned potential, and not DFT (98 atoms): 1 s on one shared H100."]}